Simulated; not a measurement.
{"formula": "Nb2Co7", "space_group": "Fmmm", "property": "magnetocrystalline anisotropy and orbital moments", "method": {"name": "r²SCAN with spin–orbit coupling, in the projected form, by second variation, summed by tetrahedra, without the spins' canting", "program": "dft", "known_error": "On 20 ferromagnetic metals in our tests, given their measured structures and orders, it had the measured easy direction for 16 and the anisotropy constant within a factor of two for 10, but another order can reverse its sign. r²SCAN has no unique form for spins that can tilt. On 60 random magnets with small cells, in the DFT code but with smearing, older PAW data and coarser k-meshes, the spin–orbit part in its multicollinear form, which we trust less, differed from the projected form's by a median of 21%, and had the other sign for 6."}, "notes": ["The anisotropy field is 2K/M, the magnetic hardness is √(K/μ₀M²), and the bound on the energy product is for a coercivity as large as that field.", "The anisotropy is for 0 K, and includes the dipolar energy. We haven't tested the orbital moments against measurements.", "An element's sites are numbered as they come in the structure.", "The remaining notes are on the crystal's structure and ground state.", "r²SCAN puts the magnetic metals Cr, Fe and Co too low in energy beside many of their compounds, so one that has been made can seem unstable, most of all where that element is among its competing phases.", "r²SCAN can give a metal moments that are too large, or that the real one lacks, and can choose the wrong order."], "structure": {"cell": {"a": 4.456, "b": 8.31, "c": 11.884}, "sites": [["Nb", "8i", 0, 0, 0.3665], ["Co", "4a", 0, 0, 0], ["Co", "8e", 0.25, 0.25, 0], ["Co", "16m", 0, 0.1625, 0.1763]], "relaxed_in": "r²SCAN", "starting_structure": "a calculated one from the Materials Cloud three-dimensional crystals database, as copied in the data set Massive Atomic Diversity"}, "values": {"anisotropy_constant_MJ_per_m3": 0.93, "anisotropy_energy_meV_per_magnetic_atom": 0.091, "easy_axis": "b", "hard_axis": "a", "direction_is_clear_of_the_k_point_error": true, "anisotropy_field_T": 2.2, "magnetic_hardness_parameter": 1.04, "bound_on_the_energy_product_kJ_per_m3": 217, "spin_magnetisation_T": 1.04, "orbital_moments_μB": {"spins along b": {"Nb": -0.007, "Co1": 0.097, "Co2": 0.085, "Co3": 0.076}, "spins along c": {"Nb": -0.015, "Co1": 0.074, "Co2": 0.079, "Co3": 0.07}}}, "ground_state": {"method": "r²SCAN", "program": "dft", "energy_above_hull_meV_per_atom": 11, "magnetic_order": "ferromagnetic"}, "notes_on_the_results": {"notes": ["Spin–orbit coupling is added to the collinear state by second variation. In r²SCAN the spin moments within atomic spheres are Nb −0.28, Co1 1.51, Co2 1.79, Co3 1.58 μB.", "The easiest direction is b. Spins along c cost 0.091 meV per magnetic atom more, and along a, the hardest, 0.129. The barrier between the first two is K = 0.93 MJ/m³, to within about 0.18 from the k-points and how they are summed.", "In meV per magnetic atom, the energy along c less that along b is made of +0.065 from spin–orbit coupling in second variation with smearing, +0.035 from removing the smearing and −0.009 from the dipolar fields between the atoms (without a sample's shape). Half the change in each element's spin–orbit energy is Nb +0.014, Co +0.049. That splits what two elements cause together equally between them, and would add up to the first part if second order were exact. The shares leave out what removing the smearing adds, so they are at best a rough guide to which element causes the anisotropy.", "Orbital moments are means over a site's atoms, projected on orthogonalised (Löwdin) atomic orbitals, in second variation, and positive where parallel to the atom's spin.", "The dipolar part is summed over the spin density of the run without spin–orbit coupling. It leaves out each atom's field on itself, taking an atom to be all the points that lie nearest to it. With touching spheres as the atoms, it would be −0.008 meV per magnetic atom, in place of −0.009.", "In its projected form, r²SCAN sees the spin density only along the direction that is being tested, so a tilt of the spins away from that direction has no exchange field. Symmetry lets the spins cant when they lie along some of these directions. The projected form leaves out the energy of that canting, which can exceed the whole anisotropy, and reverse its sign.", "The finest k-mesh has 10,125 points. The directions' energies are summed on it by tetrahedra, which have no smearing but converge more slowly with the k-mesh. The density, the spin and orbital moments and the elements' shares have a Gaussian smearing of 0.1 eV. The PAW data and the cutoff, of 561 eV, are the defaults of the DFT code.", "The remaining notes are on the crystal's structure and ground state.", "The crystal's relaxation began in space group C2/m with 9 atoms in the primitive cell, and ended within 0.03 Å of the higher symmetry of space group Fmmm."]}, "run_times": {"this_property": ["r²SCAN single point (9 atoms, 375 k-points, spin-polarised): 36 s on 4 vCPUs (Intel Xeon).", "NumPy and SciPy, dipolar sum over the spin density: 5 s on 4 vCPUs (Intel Xeon).", "r²SCAN single point with force-theorem magnetic anisotropy, continued from the converged state, 2 runs (9 atoms, 375 k-points, spin-polarised): 5.7 min (3,000-point k-mesh for the non-self-consistent bands) and 11 min (10,125-point k-mesh for the non-self-consistent bands) on 4 vCPUs (Intel Xeon).", "Together these used 71 vCPU-minutes."]}}